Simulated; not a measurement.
{"film": "amorphous In–Ga–Zn oxide (In:Ga:Zn = 2:1:2)", "defect": "an oxygen vacancy", "method": "Plane-wave PAW DFT in VASP 6.6.1, with the potentials In_d, Ga_d_GW, Zn, O and H, at 450 eV, in a periodic amorphous cell of about 72 metal atoms, made self-consistent at the one k-point (¼, ¼, ¼). Each run begins with a rough one in PBEsol, which in a charged cell gives a BRMIX warning, as it starts from neutral atoms. Every run is a single point at a structure that r²SCAN relaxed in our DFT code, in a cell that a learned potential had quenched. A defect's structure is a minimum from a search about one site. It needn't be the lowest there, nor its charge the stable one. The cell has one defect for about 100 O, and a uniform background cancels any charge. Its O are matched to the perfect film's by the least movement, which also names any vacant site, and a distance from the defect is from the nearest of that site and its H. The O K edge is the absorption of X-rays by one O's 1s electron, in the dipole approximation, as the mean of three polarisations. The cell is made self-consistent, without spin, with a whole 1s electron or half of one taken from that O and from the cell, in the meta-GGA r²SCAN or LAK. With that density held, the empty levels are found at four special k-points. A line's energy is its level, plus the cost in total energy of the whole hole in the same functional, plus one constant for each method, which puts crystalline ZnO's highest peak at 537.6 eV, the median of seven published spectra, which span 1.1 eV. Lines are Gaussians, 1 eV wide at half height, and there are no vibrations or excitations of a second electron. Everything is for 528 to 548 eV. The edge is where the cross-section first reaches 0.25 Mb, the mean energy is weighted by it, and a peak is a maximum that stands out by 3% of the highest. An initial-state shift is the depth of r²SCAN's 1s level with no hole, less the mean in the perfect cell. For that, the levels of the half of the atoms that lie furthest from the defect are aligned with the perfect cell's. The O is the hydroxyl's, or at a vacancy the one within 4 Å whose level the vacancy changes most, up or down. It's compared with the O at the same site of the perfect film. A film's spectrum would be the mean over all its O. In, Ga and Zn count as bonded to O within 2.65, 2.35 and 2.5 Å, and to H within 2.45, 2.2 and 2.25, and H to O within 1.3.", "film's_making": "The film is modelled by 7 cubic, periodic and stoichiometric cells of 161 atoms, with no surface and no hydrogen of their own. A learned potential cooled each from a melt, at 10 K/ps from 1,900 to 700 K, at no pressure. 1 more of this film's cells was dropped for beginning to crystallise. r²SCAN relaxed the cells to zero pressure, though a cube keeps a shear stress of about 1 GPa, and aged them: it put a vacancy (neutral, and +2) or a proton at each O, or a hydride beside each metal atom, relaxed, undid that and relaxed again, and kept any form that was over 0.04 eV lower with no O–O or metal–metal bond. A wider search can still find lower ones. A sputtered or ALD film isn't made so, and its structure may differ.", "known_errors": "At three sites in r²SCAN with a whole hole, a 3×3×3 mesh in place of the four k-points changed the cross-section by 1% on average, and moved the edge and peaks by at most 0.1 eV, though a faint peak can come or go. No larger cell was tried, and no second code has repeated a spectrum.", "lab_check": "Six measured peaks of crystalline β-Ga₂O₃, In₂O₃ and Mg(OH)₂ were compared with our nearest ones. On the scale that we had fixed beforehand, from the highest peaks of ZnO and MgO, r²SCAN's with a whole hole were 1.0 eV off on average, or 30% of the peaks' spacing, which misses our bar of 15%. That matched different peaks of MgO, so after seeing the spectra we set the scale here on ZnO alone. On it the miss is 0.5 eV (15%) with a whole hole in either functional, which is no fresh test. Half a hole does as well on the oxides, but gives no separate first peak in the hydroxide. The heights weren't checked, and we found no measured spectrum of a film like these or of a defect.", "series": "O K edges: oxygen vacancies in amorphous In–Ga–Zn oxide (In:Ga:Zn = 2:1:2)", "cell": {"name": "cell 2, site 97", "atoms_with_no_defect": "In28 Ga14 Zn28 O91", "side_Å": 12.71, "film's_density_g/cm³": 6.03}, "charge": "0", "metals_about_the_vacant_site_in_the_perfect_film": "InGaZn", "atoms_within_4_Å_of_the_defect_or_described_below,_by_their_numbers_in_this_cell,_xyz_in_Å": "the vacant site: 0.00 0.00 0.00; Ga 32: 0.76 -1.28 0.64; Zn 51: -1.22 0.43 1.00; In 14: -0.29 1.58 -1.16; O 106: -0.18 1.63 2.21; O 80: -1.72 -2.30 -0.67; O 155: 2.30 -1.47 -1.12; O 97: 2.44 -0.71 1.51; O 124: -2.36 1.81 0.04; O 133: -1.73 0.61 -2.37; O 75: 1.77 1.48 -1.95; O 73: 0.10 -1.43 2.69; O 70: -2.67 -0.60 1.77; O 83: 0.67 -3.16 0.59; O 122: 0.50 3.31 -0.22; In 1: -1.99 -1.42 -2.48; Ga 29: 2.42 -0.20 -2.68; In 19: 1.32 2.98 1.67; O 152: 0.77 -1.01 -3.45; In 12: 0.96 0.32 3.54; Zn 53: -3.55 -1.59 0.19; Zn 66: -3.53 1.12 -1.37; Zn 58: -1.76 -1.63 3.16", "about_this_form": ["In r²SCAN this form's highest filled level lies 0.3 to 0.7 eV under the conduction edge. "], "O": "atom 133", "is": "the most changed O within 4 Å", "neighbours_(and_how_many_O_each_metal_has)": "Zn at 1.99 Å (4 O), In at 2.05 Å (4 O), In at 2.12 Å (5 O), Zn at 2.12 Å (4 O)", "from_the_defect_Å": 3.0, "in_the_perfect_film": "Zn at 1.98 Å (4 O), In at 2.05 Å (4 O), Zn at 2.10 Å (4 O), In at 2.12 Å (6 O)", "moved_from_there_Å": 0.07, "initial-state_shift_in_r²SCAN_eV": -0.13, "of_which_the_change_from_the_perfect_film_eV": 0.14, "absorption_in_the_perfect_film": {"cross-section_in_Mb_at_every_0.5_eV_from_528_eV": {"r²SCAN, whole hole": "0.00 0.00 0.00 0.00 0.01 0.03 0.12 0.25 0.35 0.52 0.80 1.06 1.01 0.74 0.56 0.50 0.50 0.48 0.50 0.58 0.62 0.63 0.63 0.66 0.77 0.78 0.71 0.66 0.62 0.58 0.53 0.45 0.42 0.41 0.39 0.39 0.38 0.36 0.34 0.32 0.31", "r²SCAN, half a hole": "0.00 0.00 0.00 0.01 0.02 0.07 0.16 0.27 0.38 0.56 0.81 0.99 1.08 0.95 0.70 0.61 0.58 0.55 0.60 0.64 0.63 0.62 0.63 0.77 0.92 0.93 0.86 0.79 0.77 0.75 0.66 0.57 0.55 0.52 0.49 0.47 0.46 0.43 0.39 0.37 0.35", "LAK, whole hole": "0.00 0.00 0.00 0.00 0.01 0.05 0.15 0.27 0.36 0.54 0.83 1.05 0.95 0.69 0.53 0.47 0.47 0.44 0.48 0.56 0.59 0.60 0.60 0.63 0.73 0.73 0.67 0.63 0.60 0.59 0.54 0.46 0.43 0.41 0.38 0.38 0.36 0.35 0.33 0.31 0.30"}, "peaks_in_eV_(and_Mb)": {"r²SCAN, whole hole": "533.7 (1.09), 540.3 (0.79)", "r²SCAN, half a hole": "534.0 (1.08), 537.6 (0.65), 540.2 (0.95)", "LAK, whole hole": "533.6 (1.06), 540.2 (0.75)"}, "edge_eV": {"r²SCAN, whole hole": 531.51, "r²SCAN, half a hole": 531.41, "LAK, whole hole": 531.41}, "mean_energy_eV": {"r²SCAN, whole hole": 538.86, "r²SCAN, half a hole": 539.04, "LAK, whole hole": 538.82}}, "absorption_with_the_defect": {"cross-section_in_Mb_at_every_0.5_eV_from_528_eV": {"r²SCAN, whole hole": "0.00 0.00 0.00 0.00 0.01 0.04 0.18 0.43 0.57 0.60 0.69 0.80 0.73 0.61 0.60 0.60 0.56 0.52 0.52 0.56 0.59 0.61 0.61 0.64 0.73 0.72 0.67 0.63 0.59 0.59 0.55 0.49 0.46 0.44 0.42 0.40 0.38 0.38 0.37 0.34 0.32", "r²SCAN, half a hole": "0.00 0.00 0.00 0.01 0.04 0.12 0.31 0.52 0.61 0.62 0.69 0.80 0.83 0.80 0.72 0.67 0.64 0.60 0.61 0.62 0.62 0.61 0.63 0.74 0.84 0.84 0.79 0.74 0.75 0.76 0.68 0.60 0.56 0.54 0.51 0.46 0.46 0.46 0.42 0.39 0.35", "LAK, whole hole": "0.00 0.00 0.00 0.00 0.01 0.07 0.23 0.45 0.56 0.60 0.69 0.79 0.69 0.57 0.56 0.55 0.52 0.48 0.50 0.54 0.56 0.59 0.58 0.61 0.69 0.69 0.65 0.60 0.57 0.59 0.57 0.51 0.47 0.42 0.39 0.38 0.36 0.37 0.36 0.33 0.31"}, "peaks_in_eV_(and_Mb)": {"r²SCAN, whole hole": "533.6 (0.80), 540.2 (0.74)", "r²SCAN, half a hole": "534.0 (0.83), 540.3 (0.85), 542.3 (0.77)", "LAK, whole hole": "533.5 (0.79), 540.2 (0.70)"}, "edge_eV": {"r²SCAN, whole hole": 531.15, "r²SCAN, half a hole": 530.87, "LAK, whole hole": 531.05}, "mean_energy_eV": {"r²SCAN, whole hole": 538.89, "r²SCAN, half a hole": 538.96, "LAK, whole hole": 538.86}}, "change_from_the_perfect_film_eV": {"edge": {"r²SCAN, whole hole": -0.35, "r²SCAN, half a hole": -0.54, "LAK, whole hole": -0.36}, "mean energy": {"r²SCAN, whole hole": 0.03, "r²SCAN, half a hole": -0.08, "LAK, whole hole": 0.04}}, "run_times": ["r²SCAN ground state, with core levels and field gradients, in VASP, 2 runs (160 to 161 atoms): 639 to 864 s each on 16 vCPUs (AMD EPYC, Intel Xeon).", "r²SCAN single point with a core hole, and its absorption at that density, in VASP, 2 runs (160 to 161 atoms): 2,106 to 2,293 s each on 16 vCPUs (AMD EPYC).", "r²SCAN single point with half a core hole, and its absorption at that density, in VASP, 2 runs (160 to 161 atoms): 2,081 to 2,843 s each on 16 vCPUs (AMD EPYC).", "LAK single point with a core hole, and its absorption at that density, in VASP, 2 runs (160 to 161 atoms): 2,061 to 2,358 s each on 16 vCPUs (Intel Xeon).", "LAK ground state, with core levels and field gradients, in VASP, 2 runs (160 to 161 atoms): 436 to 600 s each on 16 vCPUs (AMD EPYC, Intel Xeon)."]}